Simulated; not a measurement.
{"stack_from_the_bottom_up": "Ir(111) | about 10 Å of melt-quenched Ti2ON | Ir(111)", "subject": "The electrical resistance and the adhesion of a thin melt-quenched film between two conductors, as at the floor of a via in a chip's wiring.", "series": ["Conductors on both sides of about 10 Å of melt-quenched Ti2ON (what changes is the conductor)", "Liners between two crystals of Ir(111) (what changes is the liner, which is one sheet, a film of about 1 nm, or a few such films)"], "method": {"structure": "Plane-wave PAW r²SCAN in our DFT code, at 0 K, with a smooth cutoff centred on 570 eV and no spin–orbit coupling. The slab has 188 atoms and 77 Å², with vacuum beyond it and a dipole correction. Its crystals share one plane lattice, at which each bulk was relaxed along the normal. Each lead's outer planes keep that bulk's spacing, and the upper ones move as one block. The rest was relaxed with 12 k-points in the plane and 0.2 eV of Gaussian smearing, without spin.", "search": "The film's atoms were placed at random and heated to 4250 K between frozen leads, at a chosen density, on the learned potential PET-MAD-XS. It was cooled at once or within up to 7 ps (with every mass set to 40 u), and then briefly warmed to 700 K with the leads and its thickness free. Of 45 such quenches, PET-MAD picked the lowest that kept both leads whole and were nowhere much ordered, or else the least ordered. r²SCAN relaxed 3, which can order one further, and its lowest is given. So they're small samples of a very fast quench, chosen against order, and neither the film's lowest form nor a deposited film.", "resistance": "Landauer transmission at zero bias between two semi-infinite perfect crystals, from plane-wave PAW DFT in our DFT code, in r²SCAN, PBEsol and LDA, all on one structure. The junction's potential comes from a slab of 308 atoms, with about 15 Å or more of each crystal, k-points that span 38 Å or more, a Gaussian smearing of 0.1 eV and no search for lower electronic states. Each crystal's potential comes from a bulk run of its own. The plane waves fade out smoothly around 570 eV in r²SCAN, 510 eV in PBEsol and 570 eV in LDA. The conductance per area, G, is averaged over the electrons' energies at 300 K, with the atoms at rest, and is summed over 74 inequivalent k-points in r²SCAN, on a fixed mesh of 12×12. With G₁ and G₂ the perfect crystals' ballistic conductances, the specific resistance is 1/G − (1/G₁ + 1/G₂)/2, a formula that takes the arriving electrons' directions to be randomised. G is both spins' sum, as if they mixed freely in the crystals. 1 fΩ m² is 10⁻¹⁵ Ω m².", "adhesion": "The stack is parted at the weakest rigid cut that was found, which may run through the film, along one of its faces or just inside a lead. The rigid work of separation leaves each half's atoms as they were. The potentials ranked 62 partings, and r²SCAN their best 3. The relaxed work is the same cut's, and is lowered by any energy that the quenched film frees by rearranging, so that cut or another may relax to much less. The whole film is also parted rigidly from each lead, which strips off any of its light atoms that have bonded to that lead, and can leave one with no neighbour. Each half keeps the stack's plane lattice, and for the relaxed work was shaken and relaxed by r²SCAN, with no search for reconstructions. The energies are single points with 24 k-points and 0.15 eV of smearing, extrapolated to none, each with a search for lower electronic states, which tries other magnetic orders in r²SCAN only. PBEsol and RPBE use r²SCAN's structures, scaled evenly to their own mean volume of the two leads."}, "checks_and_errors": {"resistance": "This method missed its lab check. On sharp joins of 27 pairs of elemental metals, the main method differed from the resistances measured in cold, mostly sputtered multilayers by a factor of 1.8 on average, with 16 too high, and several off by over threefold. A magnet counted by a quarter of the sum of its two spins' resistances. Without the 4 pairs that mix most in those samples the mean factor was 1.6. Where two pairs' measurements differ by over 75%, it ordered them rightly 83% of the time. Through a layer of h-BN it was many orders of magnitude under the one measurement, whose transferred sheet may not have been in clean contact. We found no usable measurement for a conducting liner, a residue or a compound's join. As a second code, SIESTA with TBtrans repeated 88 of our smaller junctions in PBEsol, on the same structures and by the same formula. Of those, 53 had a liner or residue, and 81 were drawn at random. It gave no result on 2 more. It hadn't finished 2 more. Our DFT code's whole resistance differed from SIESTA's by a median 1.9%, and by at most 17%.", "adhesion": "Works of adhesion missed our lab check, on 12 similar pairs, nearly all with Cu. Clean cells at 0 K differed from the measurements, most of which were made hot, by 99% of their size on average (10 too high).", "our_tests_of_these_stacks": "In 12 stacks without a quenched film, longer leads with refined k-points moved the resistance by under 4%, but by 9% through graphene, and in eight denser k-points moved the work by under 1%. The other samples show how much the arrangement matters. No wider repeat or slower quench was tried.", "limits": "Each sample is one small periodic patch, whose atoms are at rest. Semilocal functionals can make an oxide or a nitride conduct too well."}, "layers_in_r²SCAN": {"lower Ir": {"crystal": "fcc", "surface_cells": 12, "principal_strains_in_the_plane_percent": [0.0, 0.0], "strain_along_the_normal_percent": 0.0}, "Ti2ON": {"atoms": {"Ti": 34, "O": 17, "N": 17}, "atoms_per_nm2": 88.5, "range_of_their_heights_A": 8.37}, "upper Ir": {"crystal": "fcc", "surface_cells": 12, "principal_strains_in_the_plane_percent": [0.0, 0.0], "strain_along_the_normal_percent": 0.0, "least_angle_between_its_closest_rows_and_those_of_the_crystal_below_deg": 0, "orientation": "the lower lead's"}}, "resistance": {"by_method": {"r²SCAN": {"specific_resistance_fOhm_m2": 6.98, "conductance_per_fOhm_m2": 0.1332, "perfect_crystal's_ballistic_conductance_per_fOhm_m2": 1.9, "percent_of_channels_reflected": 93.0, "specific_resistance_by_spin_fOhm_m2": {"up": 12.0, "down": 16.7}, "change_in_the_resistance_on_every_other_k_point_percent": -0.2}, "PBEsol": {"specific_resistance_fOhm_m2": 5.09, "conductance_per_fOhm_m2": 0.1784, "perfect_crystal's_ballistic_conductance_per_fOhm_m2": 1.93, "percent_of_channels_reflected": 90.8, "specific_resistance_by_spin_fOhm_m2": {"up": 10.2, "down": 10.2}, "change_in_the_resistance_on_every_other_k_point_percent": 0.2}, "LDA": {"specific_resistance_fOhm_m2": 5.01, "conductance_per_fOhm_m2": 0.1809, "perfect_crystal's_ballistic_conductance_per_fOhm_m2": 1.94, "percent_of_channels_reflected": 90.7, "specific_resistance_by_spin_fOhm_m2": {"up": 10.0, "down": 10.0}, "change_in_the_resistance_on_every_other_k_point_percent": 0.2}}, "range_across_methods_as_percent_of_their_mean": 34.6, "what_it_adds_to_a_via_of_10_by_10_nm_in_r²SCAN_ohm": 69.8, "spin": "r²SCAN's resistance is with spin, and with moments of up to 0.3 μB at or near the film. Without spin the same structure has 5.63 fΩ m² (19% less). PBEsol and LDA lost those moments, which may be an artefact of r²SCAN, so the value without spin is the one to compare across methods.", "r²SCAN_without_spin": {"specific_resistance_fOhm_m2": 5.63, "conductance_per_fOhm_m2": 0.1624, "perfect_crystal's_ballistic_conductance_per_fOhm_m2": 1.9, "percent_of_channels_reflected": 91.5, "change_in_the_resistance_on_every_other_k_point_percent": 0.0}}, "adhesion": {"the weakest cut": {"rigid_work_of_separation_J_m2": {"r²SCAN": 3.79, "PBEsol": 3.94, "RPBE": 2.92}, "relaxed_work_of_separation_J_m2": {"r²SCAN": 1.99, "PBEsol": 2.01, "RPBE": 1.2}, "where": "The cut leaves 11 Ti + 5 N + 5 O of the film below it and 23 Ti + 12 N + 12 O above.", "work_functions_of_the_relaxed_faces_in_r²SCAN_eV": {"lower half": 3.47, "upper half": 3.56}}, "lower Ir | Ti2ON": {"rigid_work_of_parting_the_whole_film_from_that_lead_J_m2": {"r²SCAN": 5.42, "PBEsol": 5.61, "RPBE": 4.62}}, "Ti2ON | upper Ir": {"rigid_work_of_parting_the_whole_film_from_that_lead_J_m2": {"r²SCAN": 5.41, "PBEsol": 5.6, "RPBE": 4.61}}}, "other_samples": [{"r²SCAN_energy_over_the_given_form_J_m2": 0.031, "r²SCAN_specific_resistance_fOhm_m2": 6.12, "spin": "Unlike the given form's, its transmission has no moments.", "r²SCAN_rigid_work_of_separation_J_m2": 3.86, "r²SCAN_relaxed_work_of_separation_J_m2": 3.59, "notes": ["The film is disordered, apart from any layering.", "The cut leaves the film whole, and tears 12 Ir from the lower lead (whose planes have 12).", "As the halves relaxed, 1 of the film's 68 atoms moved by over 0.5 Å, and the furthest went 0.6 Å."]}, {"r²SCAN_energy_over_the_given_form_J_m2": 0.031, "r²SCAN_specific_resistance_fOhm_m2": 7.32, "r²SCAN_rigid_work_of_separation_J_m2": 3.89, "r²SCAN_relaxed_work_of_separation_J_m2": 3.62, "notes": ["The film is disordered, apart from any layering.", "The cut leaves the film whole, and tears 12 Ir from the lower lead (whose planes have 12).", "As the halves relaxed, none of the film's 68 atoms moved by over 0.5 Å, and the furthest went 0.3 Å."]}], "with_copper_for_comparison": {"Cu(111) | about 10 Å of melt-quenched Ti2ON | Cu(111)": {"specific_resistance_fOhm_m2": {"r²SCAN": 4.04, "PBEsol": 3.4, "LDA": 3.38}, "rigid_work_of_separation_J_m2": {"r²SCAN": 2.69, "PBEsol": 2.88, "RPBE": 2.09}, "notes": ["The cut parts the whole film cleanly from the lower lead.", "r²SCAN's resistance is with spin, and with moments of up to 0.7 μB at or near the film. Without spin the same structure has 3.58 fΩ m² (11% less). PBEsol and LDA lost those moments, which may be an artefact of r²SCAN, so the value without spin is the one to compare across methods."]}}, "bonds_and_charges_in_r²SCAN": {"Ti2ON": {"its_atoms": {"Ti": {"atoms": 34, "mean_bader_charge_e": 1.75, "mean_hirshfeld_moment_muB": 0.01}, "N": {"atoms": 17, "mean_bader_charge_e": -1.63, "mean_hirshfeld_moment_muB": 0.0}, "O": {"atoms": 17, "mean_bader_charge_e": -1.31, "mean_hirshfeld_moment_muB": 0.0}}, "their_neighbours": {"N-N": {"shortest_A": 2.54}, "N-O": {"shortest_A": 2.47}, "N-Ti": {"shortest_A": 1.83, "within_2.59_A": {"for_each_atom": 4.9, "mean_A": 2.1}}, "N-Ir": {"shortest_A": 2.07, "within_2.54_A": {"for_each_atom": 0.2, "mean_A": 2.11}}, "O-N": {"shortest_A": 2.47}, "O-O": {"shortest_A": 2.41}, "O-Ti": {"shortest_A": 1.87, "within_2.53_A": {"for_each_atom": 3.9, "mean_A": 2.06}}, "O-Ir": {"shortest_A": 2.98}, "Ti-N": {"shortest_A": 1.83, "within_2.59_A": {"for_each_atom": 2.4, "mean_A": 2.1}}, "Ti-O": {"shortest_A": 1.87, "within_2.53_A": {"for_each_atom": 2.0, "mean_A": 2.06}}, "Ti-Ti": {"shortest_A": 2.55, "within_3.48_A": {"for_each_atom": 6.8, "mean_A": 3.02}}, "Ti-Ir": {"shortest_A": 2.42, "within_3.43_A": {"for_each_atom": 1.6, "mean_A": 2.78}}}, "the_leads'_atoms_that_it_touches_beyond_that_range": {"Ir": {"atoms": 24, "mean_bader_charge_e": -0.39, "mean_hirshfeld_moment_muB": 0.0}}}, "the leads' deeper relaxed planes": {"lower Ir": {"Ir": {"atoms": 24, "mean_bader_charge_e": 0.0, "mean_hirshfeld_moment_muB": 0.0}}, "upper Ir": {"Ir": {"atoms": 24, "mean_bader_charge_e": 0.0, "mean_hirshfeld_moment_muB": 0.0}}}, "net_bader_charge_e_per_nm2": {"lower Ir": -6.1, "Ti2ON": 12.2, "upper Ir": -6.1}}, "notes": ["The film is disordered, apart from any layering: in its most ordered slice of 16 heavy atoms, the strongest Bragg peak off the normal has 0.77 of a lattice's amplitude, against 0.68 for random places.", "Of its 17 O atoms, the lower lead bonds to none and the upper to none.", "Of its 17 N atoms, the lower lead bonds to 2 and the upper to 1.", "As the halves relaxed, 18 of the film's 68 atoms moved by over 0.5 Å, and the furthest went 1.5 Å.", "In PBEsol and LDA: some or all of the moments that the run started with faded.", "The largest moment between the leads is 0.3 μB in r²SCAN, 0.0 μB in PBEsol and 0.0 μB in LDA.", "r²SCAN found moments of up to 0.3 μB in the stack, 0.2 μB in the lower half, 0.6 μB in the upper half, 0.9 μB in the rigid lower half and 1.5 μB in the rigid upper half, counting the slab's far faces.", "RPBE found moments of up to 0.3 μB in the upper half, 0.8 μB in the rigid lower half and 1.0 μB in the rigid upper half, counting the slab's far faces.", "PBEsol found moments of up to 0.6 μB in the rigid lower half and 0.9 μB in the rigid upper half, counting the slab's far faces."], "structure": {"about": "The relaxed slab. Its first 24 atoms and its next 24 are perfect crystal, which the lower and the upper lead continue.", "cell_A": [[9.4182, 0.0, 0.0], [-4.7091, 8.1564, 0.0], [0.0, 0.0, 44.0]], "atoms_A": [["Ir", -3.139, 5.438, 8.72], ["Ir", 1.57, 0.0, 8.72], ["Ir", 1.57, 2.719, 8.72], ["Ir", 1.57, 5.438, 8.72], ["Ir", 6.279, 0.0, 8.72], ["Ir", 6.279, 2.719, 8.72], ["Ir", -0.785, 4.078, 8.72], ["Ir", -0.785, 6.797, 8.72], ["Ir", 3.924, 1.359, 8.72], ["Ir", 3.924, 4.078, 8.72], ["Ir", 3.924, 6.797, 8.72], ["Ir", -0.785, 1.359, 8.72], ["Ir", -3.924, 6.797, 6.5], ["Ir", 0.785, 1.359, 6.5], ["Ir", 0.785, 4.078, 6.5], ["Ir", 0.785, 6.797, 6.5], ["Ir", 5.494, 1.359, 6.5], ["Ir", 5.494, 4.078, 6.5], ["Ir", -1.57, 5.438, 6.5], ["Ir", 3.139, 0.0, 6.5], ["Ir", 3.139, 2.719, 6.5], ["Ir", 3.139, 5.438, 6.5], ["Ir", 7.849, 0.0, 6.5], ["Ir", -1.57, 2.719, 6.5], ["Ir", 3.207, 3.661, 34.338], ["Ir", 3.207, 6.38, 34.338], ["Ir", 7.916, 0.942, 34.338], ["Ir", -1.502, 3.661, 34.338], ["Ir", -1.502, 6.38, 34.338], ["Ir", 3.207, 0.942, 34.338], ["Ir", 5.561, 2.301, 34.338], ["Ir", 5.561, 5.02, 34.338], ["Ir", -3.857, 7.739, 34.338], ["Ir", 0.852, 2.301, 34.338], ["Ir", 0.852, 5.02, 34.338], ["Ir", 0.852, 7.739, 34.338], ["Ir", 3.992, 2.301, 36.558], ["Ir", 3.992, 5.02, 36.558], ["Ir", 3.992, 7.739, 36.558], ["Ir", -0.718, 2.301, 36.558], ["Ir", -0.718, 5.02, 36.558], ["Ir", -0.718, 7.739, 36.558], ["Ir", 6.346, 0.942, 36.558], ["Ir", 6.346, 3.661, 36.558], ["Ir", -3.072, 6.38, 36.558], ["Ir", 1.637, 0.942, 36.558], ["Ir", 1.637, 3.661, 36.558], ["Ir", 1.637, 6.38, 36.558], ["Ir", -0.72, 1.272, 15.436], ["Ir", -0.819, 4.052, 15.442], ["Ir", -0.796, 6.783, 15.64], ["Ir", 3.934, 1.271, 15.32], ["Ir", 3.966, 4.13, 15.241], ["Ir", 3.899, 6.798, 15.457], ["Ir", -3.13, 8.114, 15.337], ["Ir", 1.603, 2.745, 15.433], ["Ir", 1.529, 5.503, 15.349], ["Ir", 6.286, 0.027, 15.292], ["Ir", 6.159, 2.746, 15.457], ["Ir", -3.124, 5.489, 15.688], ["Ir", 7.84, 2.716, 13.173], ["Ir", -1.568, 5.425, 13.194], ["Ir", -1.594, 8.131, 13.119], ["Ir", 3.144, 2.726, 13.095], ["Ir", 3.142, 5.443, 13.081], ["Ir", 7.885, 0.005, 13.112], ["Ir", 0.809, 1.384, 13.152], ["Ir", 0.776, 4.08, 13.172], ["Ir", 0.794, 6.81, 13.128], ["Ir", 5.504, 1.369, 13.128], ["Ir", 5.517, 4.101, 13.11], ["Ir", -3.919, 6.798, 13.15], ["Ir", -2.339, 4.075, 10.916], ["Ir", -2.352, 6.784, 10.916], ["Ir", 2.356, 1.353, 10.91], ["Ir", 2.348, 4.079, 10.909], ["Ir", 2.351, 6.804, 10.904], ["Ir", 7.066, 1.36, 10.916], ["Ir", -0.005, 2.722, 10.932], ["Ir", -0.005, 5.437, 10.937], ["Ir", 4.701, -0.007, 10.917], ["Ir", 4.718, 2.715, 10.914], ["Ir", 4.724, 5.448, 10.915], ["Ir", 0.009, 0.003, 10.905], ["Ir", 0.85, 7.723, 27.684], ["Ir", 5.632, 2.285, 27.621], ["Ir", 5.545, 5.074, 27.622], ["Ir", -3.866, 7.73, 27.72], ["Ir", 0.834, 2.307, 27.592], ["Ir", 0.877, 5.026, 27.702], ["Ir", 3.217, 6.41, 27.393], ["Ir", 7.896, 0.886, 27.839], ["Ir", -1.505, 3.718, 27.711], ["Ir", -1.489, 6.347, 27.674], ["Ir", 3.184, 0.941, 27.486], ["Ir", 3.208, 3.707, 27.716], ["Ir", 1.633, 6.384, 29.929], ["Ir", 6.325, 0.934, 29.958], ["Ir", 6.337, 3.65, 29.894], ["Ir", -3.075, 6.379, 29.918], ["Ir", 1.653, 0.96, 29.884], ["Ir", 1.624, 3.656, 29.922], ["Ir", 3.976, 5.019, 29.924], ["Ir", 4.006, 7.716, 29.935], ["Ir", -0.715, 2.304, 29.958], ["Ir", -0.698, 5.027, 29.951], ["Ir", -0.733, 7.748, 29.939], ["Ir", 3.997, 2.297, 29.861], ["Ir", 2.424, 5.021, 32.147], ["Ir", 2.424, 7.738, 32.148], ["Ir", 7.126, 2.302, 32.145], ["Ir", -2.299, 5.019, 32.141], ["Ir", -2.299, 7.738, 32.136], ["Ir", 2.424, 2.307, 32.133], ["Ir", 4.775, 3.664, 32.134], ["Ir", 4.772, 6.373, 32.144], ["Ir", 0.07, 0.934, 32.139], ["Ir", 0.064, 3.661, 32.154], ["Ir", 0.065, 6.385, 32.147], ["Ir", 4.766, 0.949, 32.142], ["Ti", 1.525, 1.107, 25.381], ["N", 1.487, 4.4, 23.124], ["Ti", 6.424, 2.432, 23.816], ["N", -2.603, 5.497, 22.281], ["Ti", -1.401, 6.527, 20.654], ["Ti", -0.523, 5.48, 23.142], ["N", 1.277, 1.298, 23.097], ["O", 5.804, 0.674, 20.662], ["O", 1.184, 0.345, 18.312], ["O", -2.742, 7.17, 24.852], ["O", 0.777, 6.4, 24.62], ["Ti", 8.654, 0.451, 23.155], ["N", 4.419, 4.123, 18.634], ["O", 3.679, 7.427, 19.791], ["Ti", 6.35, 4.323, 17.888], ["Ti", -0.962, 2.308, 25.653], ["N", 5.399, 4.388, 24.525], ["O", 8.931, 0.403, 25.079], ["N", -0.892, 7.341, 22.602], ["O", 1.893, 5.407, 18.983], ["Ti", 7.543, 1.209, 20.079], ["N", -0.39, 6.874, 18.862], ["O", 2.459, 2.842, 24.963], ["N", 1.875, 3.595, 17.299], ["Ti", -2.317, 4.952, 25.47], ["Ti", -0.005, 2.947, 22.832], ["N", 4.406, 1.912, 23.766], ["Ti", 5.054, 4.841, 22.678], ["Ti", 3.641, 2.695, 17.347], ["N", -0.434, 4.603, 21.265], ["N", -0.904, 3.687, 17.573], ["O", -0.589, 1.545, 21.422], ["N", 6.319, 1.946, 25.672], ["N", -2.785, 5.625, 19.377], ["Ti", 4.376, 2.933, 25.509], ["Ti", 4.108, 7.876, 17.88], ["O", 5.925, 3.016, 21.898], ["Ti", 4.866, 0.675, 22.389], ["Ti", 1.136, 4.25, 25.304], ["Ti", 4.93, 0.148, 17.468], ["Ti", 2.144, 8.095, 25.484], ["Ti", 0.651, 2.258, 17.865], ["Ti", 2.717, 2.706, 22.976], ["Ti", 1.469, 1.414, 20.945], ["Ti", 1.451, 7.122, 19.689], ["O", -2.947, 7.722, 20.935], ["Ti", -2.275, 7.006, 17.891], ["Ti", -0.794, 7.296, 25.564], ["O", 4.184, 1.474, 18.676], ["O", 3.416, 1.707, 21.29], ["Ti", 3.219, 5.256, 17.409], ["Ti", -2.299, 4.14, 20.776], ["N", 6.701, 0.322, 23.326], ["O", 3.67, 4.328, 21.229], ["Ti", 1.514, 4.418, 20.919], ["Ti", -2.988, 7.311, 22.878], ["Ti", 4.648, 5.666, 19.853], ["N", -1.03, 3.899, 24.332], ["O", 1.278, 2.814, 19.721], ["Ti", 2.286, 6.364, 23.213], ["Ti", 7.383, 1.974, 17.432], ["O", 1.71, 6.369, 21.41], ["Ti", 0.332, 5.18, 17.648], ["Ti", 4.772, 2.699, 20.104], ["O", 6.766, 0.237, 18.295], ["N", 6.749, 2.787, 19.312], ["N", 4.384, 6.673, 23.072], ["Ti", 4.688, 6.513, 25.34]]}, "run_times": ["r²SCAN relaxation of a bulk crystal, in our DFT code (1 atoms): 6 s on 8 vCPUs (AMD EPYC).", "r²SCAN relaxation of the bulk crystals on their common plane lattice, in our DFT code (1 atoms): 9 s on 8 vCPUs (AMD EPYC).", "melting and quenching of the film with the learned potentials PET-MAD-XS and PET-MAD (188 atoms): 1,578 s on 16 vCPUs (AMD EPYC).", "r²SCAN relaxation of the stack, in our DFT code, 3 runs (188 atoms): 86 to 89 s each on one H100.", "r²SCAN single point, in our DFT code, 29 runs (48 to 188 atoms): 46 to 808 s each on one H100.", "r²SCAN single point, in our DFT code, in which at least one calculation stopped for want of memory, 4 runs: 1,610 to 5,651 s each on 32 vCPUs (AMD EPYC, Intel Xeon).", "search for the weakest rigid cut with the learned potentials PET-MAD-XS and PET-MAD, 3 runs (188 atoms): 152 to 187 s each on 16 vCPUs (AMD EPYC, Intel Xeon).", "r²SCAN single point, in our DFT code, in which at least one calculation stopped for want of memory, 16 runs: 661 to 2,137 s each on 16 vCPUs (AMD EPYC, AMD EPYC 9755, Intel Xeon, Intel Xeon 6975P-C).", "r²SCAN relaxation of one of the parted halves, in our DFT code, 4 runs (48 to 107 atoms): 190 to 2,302 s each on 16 vCPUs (AMD EPYC, AMD EPYC 9755, Intel Xeon).", "PBEsol relaxation of a bulk crystal, in our DFT code (1 atoms): 5 s on 8 vCPUs (AMD EPYC).", "PBEsol single point, in our DFT code, 5 runs (81 to 188 atoms): 32 to 148 s each on one H100.", "RPBE relaxation of a bulk crystal, in our DFT code (1 atoms): 5 s on 8 vCPUs (AMD EPYC).", "RPBE single point, in our DFT code, 5 runs (81 to 188 atoms): 44 to 97 s each on one H100.", "r²SCAN relaxation of one of the parted halves, in our DFT code, 3 runs (107 to 140 atoms): 42 to 68 s each on one H100.", "PBEsol single point, in our DFT code, 2 runs (81 to 107 atoms): 558 to 1,314 s each on 32 vCPUs (AMD EPYC, Intel Xeon).", "RPBE single point, in our DFT code, 2 runs (81 to 107 atoms): 734 to 832 s each on 32 vCPUs (AMD EPYC).", "PBEsol single point, in our DFT code, 2 runs (60 atoms): 548 to 1,484 s each on 16 vCPUs (AMD EPYC, Intel Xeon).", "RPBE single point, in our DFT code, 2 runs (60 atoms): 562 to 754 s each on 16 vCPUs (AMD EPYC, Intel Xeon).", "r²SCAN single point, in our DFT code, 2 runs (48 to 60 atoms): 1,127 to 1,391 s each on 32 vCPUs (AMD EPYC, Intel Xeon).", "r²SCAN transmission in our DFT code, 4 runs (308 atoms): 208 to 723 s each on one H100.", "transmission in our DFT code, with no result as it ran out of memory, 2 runs: 109 to 137 s each on one H100.", "PBEsol transmission in our DFT code, in which at least one calculation stopped for want of memory: 5 s on 32 vCPUs (Intel Xeon).", "PBEsol transmission in our DFT code (308 atoms): 375 s on one H100.", "LDA transmission in our DFT code, in which at least one calculation stopped for want of memory: 6 s on 32 vCPUs (Intel Xeon).", "LDA transmission in our DFT code (308 atoms): 523 s on one H100.", "r²SCAN single point, in our DFT code (48 atoms): 5,647 s on 16 vCPUs (Intel Xeon)."]}